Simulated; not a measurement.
{"film": "borophosphosilicate glass with three B and two P to 14 Si", "guest": "Ir", "charge": "0", "method": "Plane-wave PAW DFT in our DFT code, at Γ, in fixed periodic cells with one added atom of the guest. Many starts were proposed by a learned potential, and r²SCAN found every structure here, with a cutoff of 330 eV, coarse grids and a held total spin. Energies are single points at those structures, with a free spin and the program's search for lower electronic states, in r²SCAN, r²SCAN+rVV10 and PBEsol at 570 eV, and in HSE06 and DD-PBE0 at 510 eV. (The cutoffs are smooth, and the program's warnings quote their upper ends, 10% higher.) Another method may prefer another site, spin or path than r²SCAN's. DD-PBE0 is PBE0 with 1/ε∞ of exact exchange, here 0.46. A full shell with a wide gap was tested for a magnetic state only in r²SCAN. There is no spin–orbit coupling, and no thermal or zero-point term. A cell's highest filled and lowest empty Kohn–Sham levels are given where they lie at the guest, shifted for its images, which can put them outside the gap.", "cells": "The film is modelled by 5 periodic cells, with no surface, which were chosen from 12 for a low energy and a wide gap. Each was built from chosen groups, with no dangling bond, by Wooten, Winer and Weaire's bond switching on our own rough springs, at a chosen 2.18 g/cm³, so its chemistry is assumed, and a deposited film has more defects. The learned potential PET-MAD-S 1.6 then relaxed each, with or without a brief anneal, and kept whichever of 40 or more local disturbances lowered it, and r²SCAN+rVV10 relaxed it to zero stress. This record uses 2 of them.", "check_against_measurements": "This film and charge haven't been checked. In the method's main check, which it missed, singly charged ions' barriers in SiO₂ and As₂Se₃ were about a quarter too low. Six looser comparisons were from 56% too low to 31% too high, and four disputed or doubtful measurements were missed by factors of 2 to 9.", "known_errors": "Cells' barriers scatter by a median 21% of their mean. A missed chain leaves a barrier too high, and a missed site too low. Searched twice as hard from another seed, 11 barriers under 2.8 eV moved by a mean of 7% (37% at worst). Higher ones are usually too high: 11 moved by a mean of 12% (39% at worst), mostly downwards. The RPA, at r²SCAN's structures, differed from 113 full shells' barriers by a mean of 4%, and VASP's r²SCAN from 14 barriers by 1%. In cells four times as large, 9 barriers at charge +1 moved by a mean of 1.4%, and 3 other saddles weren't found again. Real films have rarer and deeper traps, and other defects, than a few small cells do.", "film_alone": {"atoms_in_a_cell": {"Si": 28, "B": 6, "P": 4, "O": 75}, "density_g_per_cm3": 2.26, "r²SCAN_permittivity_at_Γ_as_a_median_of_three_cells": {"static": 3.95, "optical": 2.19}, "gap_at_Γ_eV": {"r²SCAN": 5.89, "r²SCAN+rVV10": 5.76, "PBEsol": 5.25, "HSE06": 7.01, "DD-PBE0": 9.91}}, "definitions": "A cell's barrier is the highest top on the lowest chain of hops found that takes the guest from its lowest site to a site at least 10 Å away, and counts from the lowest site. The search, in r²SCAN, pulled the guest from the low sites in many directions, ran elastic bands between some of them, converged the saddles that mattered, and relaxed to both sides of each. The other methods were run only at the first site and r²SCAN's one or two highest tops, so they can miss their own highest. It's that atom's own barrier, with no field and no other defect. The charge is the whole cell's, and the barrier has no correction for its images. The film's strain energy is that of its atoms as they stand, with the guest taken away, over the untouched film. Its lasting change compares the last site with the first, each emptied and relaxed. Two of the film's atoms count as bonded up to 0.33 Å over their covalent radii's sum, unless both are Si, Ge, B or P and they share two or more N, O or C neighbours. A bond is listed as broken or made only if their distance also changes by over 0.5 Å, and a metal's contacts with metals, Si or Ge aren't listed.", "this_charge's_mean_energy_over_the_stablest_at_mid-gap_eV": {"r²SCAN": 0.0, "HSE06": 0.0}, "mean_barrier_eV": {"r²SCAN": 2.52, "r²SCAN+rVV10": 2.55, "PBEsol": 2.42, "HSE06": 2.43, "DD-PBE0": 2.52}, "methods_spread_percent_of_r²SCAN's": 5, "methods_agree_on_the_cells'_order": true, "rates": {"about": "log₁₀ of the rate a second of such a move, from each method's mean barrier, with an assumed prefactor of 10¹³ a second, no field, and the film and the charge unchanged. An error of 0.2 eV is 1.5 powers of ten at 400 °C.", "100 °C": {"r²SCAN": -21.0, "r²SCAN+rVV10": -21.4, "PBEsol": -19.7, "HSE06": -19.8, "DD-PBE0": -21.0, "r²SCAN's_slowest_and_fastest_cells": [-24.3, -17.9]}, "400 °C": {"r²SCAN": -5.9, "r²SCAN+rVV10": -6.1, "PBEsol": -5.1, "HSE06": -5.2, "DD-PBE0": -5.9, "r²SCAN's_slowest_and_fastest_cells": [-7.7, -4.1]}}, "by_cell": {"cell 1": {"search": "10 paths that a learned potential proposed, 150 pulls (29 of them drawing together atoms of the film that had lost a bond) and 13 bands met 182 sites and 50 converged saddles, in 14,399 force calls, of which the last 4,115 gained little or nothing.", "barrier_eV": {"r²SCAN": 2.76, "r²SCAN+rVV10": 2.82, "PBEsol": 2.75, "HSE06": 2.64, "DD-PBE0": 2.62}, "r²SCAN": {"lowest_site": {"film's_bonds_changed": {"broken": {"Si–O": 1}}, "neighbours_Å": "O 1.91, O 2.03, Si 2.19", "guest's_Bader_charge_e": -0.06, "cell's_moment_μB": 1.0, "guest's_Hirshfeld_moment_μB": 0.84, "highest_filled_level": {"over_the_film's_valence_edge_eV": 2.37, "share_on_the_guest": 0.65}, "lowest_empty_level": {"over_the_film's_valence_edge_eV": 3.95, "share_on_the_guest": 0.76}, "film's_strain_energy_eV": 5.57, "atoms_within_3.6_Å_of_the_guest_xyz": "O 0.91 1.68 -0.05; O -1.23 -1.59 0.27; Si 1.80 -0.94 -0.82; O -1.23 1.91 2.12; O 1.47 -2.10 -1.93; O 2.69 -1.73 0.32; O 2.87 0.08 -1.58; P -1.40 -3.07 0.21; Si 1.28 3.04 -0.74; O 0.70 0.58 3.26; O -2.17 1.49 -2.21; O -1.10 -1.87 -2.71; O -0.27 -1.88 3.02"}, "highest_top": {"distance_from_the_lowest_site_Å": 5.7, "film's_bonds_changed_since_then": {"broken": {"Si–O": 1}, "made": {"Si–O": 1}}, "neighbours_Å": "O 1.96, Si 2.20, O 2.63, O 2.64", "guest's_Bader_charge_e": -0.14, "cell's_moment_μB": 1.0, "guest's_Hirshfeld_moment_μB": 0.9, "highest_filled_level": {"over_the_film's_valence_edge_eV": 1.54, "share_on_the_guest": 0.78}, "lowest_empty_level": {"over_the_film's_valence_edge_eV": 3.14, "share_on_the_guest": 0.82}, "film's_strain_energy_eV": 5.84, "atoms_within_3.6_Å_of_the_guest_xyz": "O 0.45 -0.51 -1.83; Si 2.09 -0.25 0.62; O -0.50 -1.52 2.09; O -2.39 -1.04 0.46; P 0.18 -2.06 -1.90; O 2.09 -1.06 2.03; O 2.72 1.20 1.07; O 0.79 -2.93 -0.90; O -1.42 -2.15 -1.90; Si -2.11 -1.32 2.05; O 3.14 -1.10 -0.30; Si -2.69 -1.88 -0.92; Si 0.87 -1.46 2.98"}, "hops": [{"top_eV": 2.04, "neighbours_at_the_top_Å": "O 2.04, O 2.06, O 2.67, Si 2.79, Si 2.80", "next_site_eV": 0.63, "neighbours_there_Å": "O 1.96, O 2.12, Si 2.21, O 2.50", "guest_moves_Å": 3.2, "film's_largest_move_Å": 1.7, "lesser_sites_passed": 3}, {"top_eV": 2.01, "neighbours_at_the_top_Å": "O 1.89, Si 2.23, O 2.28", "next_site_eV": 1.17, "neighbours_there_Å": "O 2.00, O 2.17, Si 2.21, O 2.27", "guest_moves_Å": 2.1, "film's_largest_move_Å": 1.8, "lesser_sites_passed": 2}, {"top_eV": 2.06, "neighbours_at_the_top_Å": "O 2.02, O 2.13, Si 2.37, Si 2.39, O 2.58", "next_site_eV": 0.59, "neighbours_there_Å": "O 1.94, O 2.04, Si 2.21", "guest_moves_Å": 0.9, "film's_largest_move_Å": 1.5, "lesser_sites_passed": 1}, {"top_eV": 2.24, "neighbours_at_the_top_Å": "O 2.05, Si 2.31, O 2.56, O 2.67", "next_site_eV": 1.3, "neighbours_there_Å": "O 2.01, O 2.12, Si 2.43", "guest_moves_Å": 2.4, "film's_largest_move_Å": 1.2, "lesser_sites_passed": 1}, {"top_eV": 2.76, "neighbours_at_the_top_Å": "O 1.96, Si 2.20, O 2.63, O 2.64", "next_site_eV": -0.01, "neighbours_there_Å": "O 1.91, O 2.00, Si 2.23, O 2.46", "guest_moves_Å": 4.2, "film's_largest_move_Å": 1.6, "lesser_sites_passed": 3}, {"top_eV": 2.53, "neighbours_at_the_top_Å": "O 1.88, Si 2.28, O 2.44", "next_site_eV": 1.48, "neighbours_there_Å": "O 1.95, O 2.07, Si 2.23", "guest_moves_Å": 5.6, "film's_largest_move_Å": 1.8, "lesser_sites_passed": 7}], "film's_bonds_changed_at_the_end": {"broken": {"Si–O": 1}, "made": {"Si–O": 1, "B–O": 1}}, "lasting_change_in_the_film_eV": 0.14}}, "cell 2": {"search": "5 paths that a learned potential proposed, 126 pulls (7 of them drawing together atoms of the film that had lost a bond) and 5 bands met 133 sites and 24 converged saddles, in 8,900 force calls, of which the last 4,014 gained little or nothing.", "barrier_eV": {"r²SCAN": 2.28, "r²SCAN+rVV10": 2.28, "PBEsol": 2.09, "HSE06": 2.22, "DD-PBE0": 2.42}, "r²SCAN": {"lowest_site": {"film's_bonds_changed": {"broken": {"P–O": 1}}, "neighbours_Å": "O 1.95, O 2.09, P 2.18", "guest's_Bader_charge_e": 0.47, "cell's_moment_μB": 1.0, "guest's_Hirshfeld_moment_μB": 0.85, "highest_filled_level": {"over_the_film's_valence_edge_eV": 1.85, "share_on_the_guest": 0.62}, "lowest_empty_level": {"over_the_film's_valence_edge_eV": 3.26, "share_on_the_guest": 0.78}, "film's_strain_energy_eV": 5.48, "atoms_within_3.6_Å_of_the_guest_xyz": "O -0.04 1.43 -1.32; O 0.45 -1.31 1.56; P -2.14 0.41 -0.07; O 2.44 0.02 -1.15; Si 0.59 2.80 -0.78; O -2.51 0.42 -1.64; O -3.00 -0.87 0.32; O -2.65 1.59 0.64; O 2.05 2.42 -0.12; P 0.40 -1.64 3.02; Si 3.18 1.35 -0.55; O -0.35 3.51 0.34; Si 2.56 -1.20 -2.19"}, "highest_top": {"distance_from_the_lowest_site_Å": 3.2, "film's_bonds_changed_since_then": {"made": {"P–O": 1}}, "neighbours_Å": "O 2.06, O 2.28, O 2.32, Si 2.32", "guest's_Bader_charge_e": -0.05, "cell's_moment_μB": 1.0, "guest's_Hirshfeld_moment_μB": 0.88, "highest_filled_level": {"over_the_film's_valence_edge_eV": 1.63, "share_on_the_guest": 0.69}, "lowest_empty_level": {"over_the_film's_valence_edge_eV": 3.3, "share_on_the_guest": 0.78}, "film's_strain_energy_eV": 3.15, "atoms_within_3.6_Å_of_the_guest_xyz": "O 0.78 -0.73 -1.76; O -1.89 0.29 1.24; B 1.98 -0.38 -1.11; O 0.92 1.36 1.63; Si -0.77 0.14 -2.18; Si -2.34 1.15 -0.16; O 0.31 -2.69 0.11; O 2.53 -1.29 -0.20; O -2.26 0.71 -1.72; O -1.61 2.58 0.21; Si 1.81 -2.40 0.72; O 2.82 0.54 -1.66; O -0.19 1.31 -3.14; O 1.65 -1.99 2.27; P 0.73 1.33 3.10"}, "hops": [{"top_eV": 2.2, "neighbours_at_the_top_Å": "O 2.03, O 2.15, O 2.51", "next_site_eV": 0.77, "neighbours_there_Å": "O 1.98, O 1.99, B 2.21, Si 2.31", "guest_moves_Å": 3.6, "film's_largest_move_Å": 1.3, "lesser_sites_passed": 4}, {"top_eV": 2.28, "neighbours_at_the_top_Å": "O 2.06, O 2.28, O 2.32, Si 2.32", "next_site_eV": 1.17, "neighbours_there_Å": "O 1.96, O 2.16, Si 2.19, O 2.57, O 2.60", "guest_moves_Å": 3.0, "film's_largest_move_Å": 1.4, "lesser_sites_passed": 3}, {"top_eV": 2.04, "neighbours_at_the_top_Å": "O 1.94, Si 2.33, O 2.33, O 2.49", "next_site_eV": 0.97, "neighbours_there_Å": "O 1.97, O 2.10, Si 2.18", "guest_moves_Å": 3.2, "film's_largest_move_Å": 1.3, "lesser_sites_passed": 5}, {"top_eV": 2.27, "neighbours_at_the_top_Å": "O 2.04, Si 2.25, O 2.28, O 2.58", "next_site_eV": 1.15, "neighbours_there_Å": "O 1.95, O 1.99, Si 2.18", "guest_moves_Å": 1.4, "film's_largest_move_Å": 1.6, "lesser_sites_passed": 1}, {"top_eV": 1.88, "top_is": "the highest point of a pull or a band, as no saddle converged", "neighbours_at_the_top_Å": "O 1.98, O 2.16, Si 2.40", "next_site_eV": 0.81, "neighbours_there_Å": "O 1.90, O 2.10, Si 2.24", "guest_moves_Å": 1.7, "film's_largest_move_Å": 1.4, "lesser_sites_passed": 2}, {"top_eV": 1.61, "neighbours_at_the_top_Å": "O 2.04, O 2.24, O 2.31, Si 2.47, Si 2.52", "next_site_eV": 0.73, "neighbours_there_Å": "O 1.99, O 2.17, Si 2.22, O 2.31", "guest_moves_Å": 2.0, "film's_largest_move_Å": 1.5, "lesser_sites_passed": 1}], "film's_bonds_changed_at_the_end": {"broken": {"Si–O": 1}, "made": {"P–O": 1}}, "lasting_change_in_the_film_eV": 0.0}}}, "run_times": ["further relaxations at one charge, in r²SCAN at the searches' cutoff, in our DFT code, 2 runs (114 atoms): 233 to 269 s each on one H100.", "a stretch of the search for hops, in r²SCAN at the searches' cutoff, in our DFT code, 4 runs (114 atoms): 917 to 1,956 s each on one H100.", "searches for saddles and their ends with a learned potential, and not DFT, 4 runs (114 atoms): 277 to 525 s each on one shared H100.", "saddles from proposed paths, in r²SCAN at the searches' cutoff, in our DFT code, 2 runs (114 atoms): 477 to 1,015 s each on one H100.", "single points in r²SCAN, with the search for lower states, in our DFT code, 7 runs (113 to 114 atoms): 118 to 798 s each on 8 vCPUs (AMD EPYC 9755, Intel Xeon 6975P-C, Intel Xeon Platinum 8259CL).", "single points in r²SCAN, then r²SCAN+rVV10, then PBEsol, with the search for lower states, in our DFT code, 5 runs (114 atoms): 167 to 262 s each on 8 vCPUs (AMD EPYC 9755).", "single points in HSE06, then DD-PBE0, with the search for lower states, in our DFT code, 5 runs (114 atoms): 35 to 41 s each on one H100.", "relaxations of the film with the guest taken out, in r²SCAN at the searches' cutoff, in our DFT code, 2 runs (113 atoms): 301 to 354 s each on 4 vCPUs (AMD EPYC 9755)."]}